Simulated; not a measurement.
{"formula": "Rb3RuCl7", "space_group": "P4/mbm", "property": "Mössbauer parameters", "of": {"nucleus": "99Ru"}, "method": {"name": "r²SCAN+rVV10", "program": "dft", "known_error": "In our tests its isomer shifts missed 11 measured ones by 0.06 mm/s on average, of a range of 1.9."}, "notes": ["The parameters are for atoms at rest. Velocities are for the γ ray of 89.4 keV. The coupling is eQVzz, for the excited level's tabulated quadrupole moment Q of +231 mb (Stone, IAEA, INDC(NDS)-0833, 2021).", "The hyperfine field rests on the calculated magnetic order, leaves out its orbital and dipolar parts, which can be as large, and isn't given as a value. In our tests on two oxides, with parallel spins, it was 0.9 and 2.9 times the measured one.", "The isomer shift is against Ru metal, from the density at the nucleus by a straight line that is fitted to the measured shifts of 11 sites. Four of those are complex ions, which we calculated in salts of our own choice. We haven't compared this nucleus's calculated couplings with measured ones.", "The gradients are those of the magnetic state, whose order, uneven filling of the orbitals or slight distortion can give a site a gradient or an asymmetry that the structure's symmetry forbids.", "The gradient at Ru depends on how its open d shell is filled, which spin–orbit coupling, left out here, can change. In our tests on four salts of Fe with nearly degenerate d orbitals, the splittings were mostly 1.6 to 3 times too large.", "The remaining notes are on the crystal's structure and ground state.", "Without a U, the gap in r²SCAN+rVV10 of a compound with moments on an open d shell can be several times too narrow.", "r²SCAN+rVV10 can choose the wrong magnetic order, or give one to a crystal that really has none."], "caution": "The crystal's structure or ground state is in some doubt; see the notes after the results.", "values": {"sites": {"Ru": {"isomer_shift_mm_per_s": -0.37, "quadrupole_coupling_mm_per_s": 1.73, "Vzz_1e21_V_per_m2": 22.3, "asymmetry": 0.04, "Vzz_axis": "at right angles to c", "contact_hyperfine_field_T": null}}}, "structure": {"cell": {"a": 9.655, "c": 6.799}, "sites": [["Rb", "2a", 0, 0, 0], ["Rb", "4h", 0.1767, 0.6767, 0.5], ["Ru", "2d", 0, 0.5, 0], ["Cl", "2b", 0, 0, 0.5], ["Cl", "4g", 0.1713, 0.6713, 0], ["Cl", "8k", 0.3807, 0.8807, 0.2433]], "relaxed_in": "r²SCAN+rVV10", "starting_structure": "a calculated one from the Alexandria database"}, "ground_state": {"method": "r²SCAN+rVV10", "program": "dft", "energy_above_hull_meV_per_atom": 46, "magnetic_order": "antiferromagnetic"}, "notes_on_the_results": {"notes": ["At Ru the calculation gives a contact hyperfine field of size 33.0 T.", "By Löwdin's projections, Ru's d orbitals hold 6.54 electrons, and dxy + dx²−y² − (dxz + dyz)/2 − dz² is +0.61, with z along the axis of Vzz. These counts move charge from anions to cations, so they compare only between sites with like neighbours, and to about 0.03 electron. A positive imbalance makes Vzz more positive, but uneven p orbitals, which aren't counted, often outweigh it.", "The remaining notes are on the crystal's structure and ground state.", "The ground state leaves out spin–orbit coupling, which is strong on Ru, and can change or remove the moments, and with them the order and any gap."]}, "run_times": {"this_property": ["r²SCAN+rVV10 single point with electric field gradients (44 atoms, 36 k-points, spin-polarised): 97 s on 16 vCPUs (Intel Xeon).", "r²SCAN+rVV10 single point (44 atoms, 36 k-points, spin-polarised): 1.8 min on 16 vCPUs (Intel Xeon).", "Together these used 54 vCPU-minutes."]}}